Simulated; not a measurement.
{"formula": "Ti2O3", "space_group": "R-3c", "property": "sound speeds, the Debye temperature, and rough estimates of the thermal conductivity", "method": {"name": "Christoffel's equation for sound, starting from the crystal as relaxed in r²SCAN+D4", "program": "dft", "run_in": "r²SCAN+D4", "by_quantity": ["Debye temperature, longitudinal speed of sound, transverse speed of sound: r²SCAN+D4, from the elastic constants"], "in_general": "The elastic constants, from strained cells in the ground state's own method, give the speeds and the Debye temperature. Cahill's model gives the conductivity of a glass, and Slack's formula a rough one for the crystal, with no scattering calculated and the anharmonicity guessed from Poisson's ratio. In our test on 51 measured crystals, with r²SCAN's elastic constants, Slack's was typically off by a factor of 2.6, either way. The ground state's own program gives the stresses. Our own scripts fit the elastic constants to them, and apply the published formulas."}, "structure": {"cell": {"a": 5.084, "c": 13.724}, "sites": [["Ti", "12c", 0, 0, 0.1557], ["O", "18e", 0.3145, 0, 0.25]], "relaxed_in": "r²SCAN+D4", "starting_structure": "a measured one from the Crystallography Open Database"}, "values": {"longitudinal_sound_speed_of_a_polycrystal_in_km/s": 8.85, "shear_sound_speed_of_a_polycrystal_in_km/s": 4.58, "Debye_mean_of_the_sound_speeds_in_km/s": 5.12, "highest_sound_speed_in_any_direction_in_km/s": 9.11, "lowest_sound_speed_in_any_direction_in_km/s": 4.09, "acoustic_impedance_of_a_polycrystal_in_MRayl": 41.2, "Debye_temperature_from_the_elastic_constants_in_K": 701, "least_lattice_thermal_conductivity_at_300_K_by_Cahill's_model_in_W/(m_K)": 1.5, "lattice_thermal_conductivity_at_300_K_by_Slack's_formula_in_W/(m_K)": null}, "notes_on_the_results": {"notes": ["Sound, from the elastic constants by the DFT code's r²SCAN+D4: in a polycrystal 8.85 km/s lengthwise and 4.58 in shear, from a bulk modulus of 234 GPa, a shear modulus of 97.7 GPa and a density of 4.66 g/cm³. Its acoustic impedance is 41.2 MRayl.", "The three waves' speeds in km/s are 8.81, 4.97 and 4.56 along a; 8.32, 4.92 and 4.92 along c. Over all directions they range from 4.09 to 9.11.", "Debye temperature: 701 K, from a mean speed of 5.12 km/s, which is over the single crystal's directions and weights the slowest waves most.", "Cahill's model gives 1.50 W/(m K) at 300 K for the conductivity that its lattice would have as a glass, which is roughly the least that it could have.", "In r²SCAN+D4 it is a metal, whose electrons carry and scatter heat, so Slack's estimate is left out.", "A scan of these strained cells with the program dftd4 found no sharp step in D4."]}, "run_times": {"this_calculation": ["r²SCAN+D4 relaxation in a fixed cell for the elastic constants, 5 runs (10 atoms, 13×13×13 k-mesh): from 39 s (4 steps) to 2.1 min (5 steps) on 16 vCPUs, summing to 7.6 min.", "dftd4, D4 dispersion coefficients under strain (10 atoms): 2 s on 4 vCPUs (Intel Xeon).", "Together these used 2.0 vCPU-hours."]}}